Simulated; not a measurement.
{"material": "amorphous As₈Sb₈Te₈₄", "family": "selector and phase-change alloys", "design": {"base": "Te", "second": "As", "second_percent": 8, "third": "Sb", "third_percent": 8, "fourth": null, "fourth_percent": 0}, "nominal_atomic_percent": {"As": 8.0, "Sb": 8.0, "Te": 84.0}, "method": "One cell of this glass. A learned potential (a NEP) made a melt of about 100 atoms at 1400 K. The DFT code then cooled it on r²SCAN+rVV10's own forces, from 1200 to 300 K at 14 K/ps under 0.3 GPa, at Γ, with large-core PAW datasets, a cutoff of 300 eV, a smearing of 0.15 eV, steps of 12 fs and a loose convergence of the electrons. It then relaxed the atoms and the volume at 0 K, with its usual datasets. One cell's values scatter about the glass's. The load was chosen to bring six trial glasses near their measured densities when a learned potential cooled them. So fast a quench leaves more disorder than a real glass has, and the composition may really crystallise or unmix. The DFT code calculated the cells in r²SCAN+rVV10 at Γ, without spin. A cell counts as relaxed if no force is over 0.15 eV/Å. A learned potential proposes how the ions follow a strain or a field, and directions in which it slides are pinned. That can leave one cell's modulus a fifth too high. The moduli are Voigt's averages, an upper bound. Neighbours are counted within 0.4 Å of the sum of their covalent radii but not across four-membered rings, and their means are over the atoms. The mean bond length averages each kind of bond's median. The formation energy is from the elements' crystals, in the same build and at the same cutoff but on their own k-meshes, with no correction. The electrons' responses are plain r²SCAN's. ε∞ and the Born charges are by perturbation theory, on a shifted 2×2×2 mesh. The spectrum is the DFT code's, of independent electrons on a 2×2×2 mesh, with the empty bands raised by HSE06's shift. Tauc's line is fitted where α is 100,000 to 400,000 per cm. The index is at 1550 nm, from that spectrum alone. The index leaves out the defects' absorption, below the Tauc gap or under 0.25 eV in r²SCAN. A nearly gapless cell's index can be a fifth from the others'. In plain r²SCAN this cell's gap is 0.71 eV at Γ, but 0.56 eV on the spectrum's mesh, so a gap at Γ overstates its band gap.", "check_against_measurements": "None of these values has been checked against measurements.", "atoms_in_the_cell": {"As": 8, "Sb": 8, "Te": 84}, "density_g_per_cm3": 5.586, "youngs_modulus_gpa": null, "mean_coordination": 2.28, "mean_bond_length_angstrom": 2.787, "formation_energy_ev_per_atom": 0.095, "static_dielectric_constant": 27.59, "refractive_index": 4.352, "tauc_gap_ev": 0.745, "bulk_modulus_gpa": null, "shear_modulus_gpa": null, "electronic_dielectric_constant": 16.49, "hse06_gap_between_levels_at_gamma_ev": 1.017, "failures": [], "structure_relaxed_by_dft": {"cubic_cell_side_angstrom": 15.403, "positions_angstrom": {"As": [[11.097, 1.774, 10.387], [1.349, 13.357, 4.192], [8.791, 0.834, 10.571], [0.113, 15.318, 5.07], [9.674, 9.617, 12.894], [2.879, 11.026, 7.262], [5.902, 4.375, 11.025], [11.623, 8.174, 3.617]], "Sb": [[15.397, 8.174, 6.012], [6.059, 14.428, 7.213], [11.836, 12.658, 10.957], [5.955, 8.831, 11.267], [5.358, 2.13, 9.614], [0.905, 0.712, 8.456], [7.385, 13.266, 3.458], [9.375, 11.651, 6.24]], "Te": [[7.984, 2.947, 2.8], [5.341, 12.458, 5.315], [14.548, 6.01, 11.133], [12.736, 1.727, 6.677], [1.917, 0.786, 1.362], [8.89, 0.412, 14.216], [12.918, 14.497, 7.483], [14.567, 0.08, 12.108], [10.434, 13.649, 0.454], [15.159, 1.542, 3.036], [2.537, 0.157, 12.214], [9.333, 12.133, 12.268], [11.889, 10.147, 9.584], [4.896, 14.299, 11.114], [3.013, 10.977, 11.973], [13.441, 5.049, 5.834], [3.369, 14.609, 3.132], [11.018, 3.255, 15.225], [10.472, 13.927, 8.768], [8.349, 8.056, 6.79], [8.797, 10.843, 3.55], [5.427, 4.849, 1.212], [0.07, 8.665, 8.836], [10.366, 2.458, 4.127], [14.387, 2.797, 8.647], [3.27, 12.927, 13.977], [3.707, 5.74, 10.474], [4.725, 10.938, 1.881], [4.056, 3.561, 7.53], [13.637, 4.263, 15.295], [7.319, 12.929, 9.396], [6.019, 1.478, 4.172], [12.749, 12.369, 14.704], [11.75, 0.432, 12.562], [5.774, 7.171, 3.014], [2.33, 9.53, 5.122], [3.591, 13.96, 8.677], [15.125, 12.845, 2.182], [7.917, 2.49, 12.468], [13.528, 9.973, 3.095], [6.481, 10.339, 8.758], [14.322, 8.929, 14.671], [0.423, 11.976, 7.262], [8.779, 6.25, 4.759], [0.283, 10.968, 11.737], [11.642, 8.532, 6.249], [9.671, 5.361, 1.065], [4.799, 3.004, 14.264], [12.208, 11.243, 6.236], [9.06, 14.352, 5.471], [14.669, 14.338, 14.679], [5.929, 8.785, 0.575], [1.581, 5.41, 0.374], [8.494, 7.508, 11.267], [11.975, 7.51, 15.386], [1.501, 7.424, 13.55], [6.437, 10.571, 13.345], [0.105, 8.611, 1.807], [5.855, 7.132, 7.848], [2.905, 3.885, 2.758], [2.316, 11.241, 0.617], [2.18, 1.286, 6.026], [10.239, 9.662, 0.093], [1.984, 3.343, 13.978], [10.288, 4.396, 6.22], [12.084, 8.887, 12.041], [7.658, 5.533, 9.328], [7.538, 5.914, 14.819], [6.1, 3.817, 5.736], [12.219, 5.546, 9.523], [4.159, 6.676, 13.053], [0.933, 5.518, 5.944], [2.148, 2.341, 10.413], [2.778, 8.974, 9.018], [12.888, 5.866, 3.293], [15.39, 12.972, 9.878], [12.788, 13.649, 3.555], [5.146, 0.673, 0.406], [6.522, 14.244, 14.254], [14.327, 3.715, 12.66], [10.495, 4.218, 11.251], [7.959, 2.029, 8.376], [11.915, 0.171, 1.81], [3.101, 6.408, 3.964]]}}, "notes_on_the_results": {"why_null": "Values of youngs_modulus_gpa, bulk_modulus_gpa and shear_modulus_gpa that aren't known to be sound are left out."}, "run_times": ["melt and quench on a learned NEP in LAMMPS, and an anneal on PET-MAD-S 1.6, of which only 4 hot melts are used here, 6 runs (100 atoms): 875 to 1,224 s each on 4 vCPUs (AMD EPYC).", "r²SCAN+rVV10 dynamics in the DFT code, for one of a quench's four stages, 16 runs (100 atoms): 156 to 263 s each on one H100.", "r²SCAN+rVV10 relaxation, 4 runs (100 atoms): 160 to 295 s each on 8 vCPUs (Intel Xeon).", "r²SCAN optical spectrum and HSE06 levels in the DFT code, 4 runs (100 atoms): 235 to 367 s each on 16 vCPUs (Intel Xeon).", "r²SCAN+rVV10 elastic constants in the DFT code, with the ions' moves proposed by the learned potential PET-MAD-S 1.6, 4 runs (100 atoms): 219 to 352 s each on 16 vCPUs (AMD EPYC).", "r²SCAN response to a field in the DFT code, 2 runs (100 atoms): 28 to 38 s each on one H100.", "r²SCAN+rVV10 force constants in the DFT code, along moves proposed by the learned potential PET-MAD-S 1.6, 2 runs (100 atoms): 185 to 186 s each on 16 vCPUs (AMD EPYC, Intel Xeon)."]}